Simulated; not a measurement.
{"formula": "RbKTl2O2", "space_group": "Cm", "property": "spin–orbit splittings at the band edges", "method": {"name": "r²SCAN with spin–orbit coupling", "program": "dft", "known_error": "In our tests on 11 semiconductors with no atom heavier than tellurium, r²SCAN's split-off energies were typically 5% under the measured ones (in Carrier and Wei, arXiv:cond-mat/0403409), while its gaps are usually too narrow, and its spin splittings have had only one test against measurement (Sakano et al., arXiv:1205.3005)."}, "notes": ["The bands, and so the gap, were made self-consistent with spin–orbit coupling, with no atom moved.", "Coordinates of k are in the reciprocal axes of the conventional cell.", "The remaining notes are on the crystal's structure and ground state.", "The gap in r²SCAN is typically 20 to 30% too narrow, by our tests."], "structure": {"cell": {"a": 13.361, "b": 3.657, "c": 6.336, "beta": 106.65}, "sites": [["Rb", "2a", 0, 0, 0], ["K", "2a", 0.2564, 0, 0.6928], ["Tl", "2a", 0.48, 0, 0.491], ["Tl", "2a", 0.7635, 0, 0.1929], ["O", "2a", 0.3709, 0, 0.1298], ["O", "2a", 0.871, 0, 0.556]], "relaxed_in": "r²SCAN", "starting_structure": "a calculated one from the Open Quantum Materials Database"}, "values": {"r²SCAN_gap_without_the_coupling_eV": 1.55, "r²SCAN_gap_with_the_coupling_eV": 1.53, "valence_top_at": "near k = (0, 0.34, 0.01)", "conduction_bottom_at": "near k = (0.75, 0, 0.38)", "valence_spin_splitting_meV": 1, "conduction_spin_splitting_meV": 5}, "ground_state": {"method": "r²SCAN", "program": "dft", "energy_above_hull_meV_per_atom": 4, "magnetic_order": "none"}, "notes_on_the_results": {"notes": ["Without the coupling, neither edge is a threefold level that lies clear of the other bands, so no split-off energy is given.", "Spins at the valence edge: the band's two branches lie within 1 meV of each other. The edge is a valley away from the k-points at which time reversal makes them meet, so it has no linear coefficient.", "Spins at the conduction edge: the band's two branches lie 4.8 meV apart. The edge is a valley away from the k-points at which time reversal makes them meet, so it has no linear coefficient."]}, "run_times": {"this_property": ["r²SCAN+SOC single point with band energies (6 atoms, 80 k-points, with a search for the band edges over many further k-points): 27 s on 16 vCPUs (Intel Xeon)."]}}